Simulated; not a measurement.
{"what": "Decomposition of Ir(acac)(CO)2 in the gas", "formula": "IrC7H7O4", "abbreviations": {"acac": "acetylacetonate, C5H7O2"}, "about": "The first step by which one uncharged molecule falls into two, in the gas, which competes with atomic layer deposition. Routes of several steps, chains of radicals, reactions between molecules and those on surfaces weren't searched, and any of them can be far faster. The molecule is a precursor, a co-reactant or a possible by-product of a cycle that deposits a conductor, and may never have been made. Formulas show which atoms are joined, and no multiple bonds.", "method": {"program": "Our DFT code, in Gaussian basis sets, with all electrons and scalar relativity (X2C), but for the values that are marked as in plane waves.", "search": "The learned potential OrbMol-v2 searched each species' shapes, conformers and spins. It also ranked the breaking of every bond outside a ring, and the usual eliminations, in which an atom or group moves through a ring of up to six to another that then leaves. It sought the saddles of up to six with low products. DFT followed the loss of each ligand from a metal, and what the potential found likeliest of the rest. Retro-ene steps, those that break two bonds of a ring, and most within one alkyl group weren't searched.", "structures": "The lowest few forms of each low spin, and the saddles, were relaxed in PBE0-D3(BJ), which also gave the harmonic vibrations. That used x2c-TZVPPall on C and H, and the energies' basis on other atoms.", "energies": "Single points on those structures, each with a search for lower electronic states, in x2c-TZVPPall (quadruple zeta from K on) with added diffuse functions, and with no counterpoise correction. Open shells are unrestricted, and so is a singlet where that lowers it. Each species has the spin that is lowest in ωB97M-V, which is the main method, and a saddle has the molecule's. ωB97M(2) is a double hybrid, which can fail badly for a partly filled d shell.", "CCSD(T)": "On restricted Hartree–Fock orbitals, in x2c-TZVPPall, plus MP2's change on going to x2c-QZVPPall with added diffuse functions. Hf to Hg instead have cc-pwCVTZ-PP and cc-pwCVQZ-PP, with core potentials. The valence is correlated, with any shells just under it. It isn't extrapolated to a complete basis.", "ωB97M-V in PySCF": "A repeat in a second code, PySCF, on the same structures, in def2-TZVPPD, which has core potentials beyond Kr and otherwise no relativity.", "plane_waves": "Four functionals that are used on metals' surfaces are shown for comparison, and enter no rate. They are PAW single points on the same structures and spins, with 10 Å or more between periodic images, and cutoffs centred on 510 or 570 eV. RPBE has no dispersion, and optB88-vdW is close kin to rev-vdW-DF2, so their agreement shows little.", "thermal_terms": "An ideal gas of rigid rotors with unscaled harmonic vibrations, in one conformer. The entropy of modes under about 100 cm⁻¹ is damped by Grimme's formula. All the methods share these terms, and the spin–orbit shift.", "charges_and_bond_orders": "Intrinsic charges come from our DFT code's own form of intrinsic atomic orbitals, and bond orders are Wiberg–Mayer indices in similar orbitals.", "rates": "A channel with a saddle has transition-state theory's rate, with no tunnelling. One without is a rough ceiling, as no path was calculated: the equilibrium constant, times the rate at which its products would rejoin at every collision of hard spheres 5 Å across. That ceiling and kT/h cap every channel. A barrier to rejoining, a change of spin or the need to line up can make the real rate lower by powers of ten. Each is then slowed to 100 Pa of N2 by Lindemann and Hinshelwood's formula, with strong collisions and harmonic states. They're forward rates alone, and an error of 10 kJ/mol changes one 8-fold at 300 °C. The shared entropies' error can be tenfold too, and isn't in the spread."}, "check_against_measurements": "On 25 measured binding enthalpies of neutral ligands (mostly CO on transition metals, and amines and ethers on group 13), ωB97M-V is off by a mean of 13 kJ/mol (12%), and misses the marks that were set beforehand. On 30 measured transition metals' bond enthalpies (nearly all to F, Cl or methyl, and none of them to Zr or Hf), ωB97M-V is off by a mean of 18 kJ/mol (4.8%), and passes the marks that were set beforehand. Those had too few cases like this molecule's fastest channel to check it. Against 5 measured rates of silanes' and aluminium alkyls' eliminations at high pressure, the rates were off by a mean factor of 18.1 in ωB97M-V, 19.8 in PBE0-D3(BJ) and 86.0 in r²SCAN-D4. As free-energy barriers, in ωB97M-V, 8 differences between them of over 0.2 eV (0.68 on average) were 29% off, and 100% had the right sign. So ωB97M-V missed our pass mark (tenfold, with differences under 50% off and 85% right in sign). No transition metal's rate was checked, nor the slowing at low pressure.", "searched": {"starts_of_the_molecule": 34, "channels_ranked_by_the_learned_potential": 8, "saddles_sought": 0, "saddles_that_it_found": 0}, "doubts": ["Some of these results are doubtful; see the notes after them."], "channels": [{"reaction": "Ir(acac)(CO)2 → Ir(acac)(CO) + CO", "how": "a ligand leaves the metal", "products_less_the_molecule": {"enthalpy_at_298_K_kJ_per_mol": {"ωB97M-V": 273.8, "PBE0-D3(BJ)": 302.4, "r²SCAN-D4": 311.4, "ωB97M(2)": 292.5, "CCSD(T)": 284.5, "ωB97M-V in PySCF": 267.6}, "agreement": "They agree on its sign, and span 44 kJ/mol, or 16% of ωB97M-V's.", "the_same_in_plane_waves": {"rev-vdW-DF2": 294.5, "r²SCAN+rVV10": 311.2, "optB88-vdW": 289.0, "RPBE": 268.1}, "spin–orbit_shift_within_those_kJ_per_mol (self-consistent two-component PBE0's)": -7.1, "PBE0-D3(BJ)_entropy_at_298_K_and_1_bar_J_per_mol_K": 164}, "ceiling_on_the_forward_rate_at_300_°C": {"log10_per_s_in_100_Pa_of_N2": {"ωB97M-V": -6.4, "PBE0-D3(BJ)": -9.0, "r²SCAN-D4": -9.9, "ωB97M(2)": -8.1, "CCSD(T)": -7.4}, "in_ωB97M-V": {"at_high_pressure": {"log10_per_s": -6.4, "Arrhenius_energy_kJ_per_mol": 273, "log10_of_the_prefactor_per_s": 18.4}, "log10_of_the_share_of_10_Pa_of_this_reactant_that_this_step_alone_would_split_at_equilibrium": -6.1}}}, {"reaction": "Ir(acac)(CO)2 → Ir(CO)2 + acac", "how": "a ligand leaves the metal", "products_less_the_molecule": {"enthalpy_at_298_K_kJ_per_mol": {"ωB97M-V": 417.6, "PBE0-D3(BJ)": 432.6, "r²SCAN-D4": 447.3, "ωB97M(2)": 456.2, "CCSD(T)": 439.6, "ωB97M-V in PySCF": 410.3}, "agreement": "They agree on its sign, and span 46 kJ/mol, or 11% of ωB97M-V's.", "the_same_in_plane_waves": {"rev-vdW-DF2": 447.6, "r²SCAN+rVV10": 450.9, "optB88-vdW": 437.6, "RPBE": 377.0}, "spin–orbit_shift_within_those_kJ_per_mol (self-consistent two-component PBE0's)": -30.1, "PBE0-D3(BJ)_entropy_at_298_K_and_1_bar_J_per_mol_K": 209}, "ceiling_on_the_forward_rate_at_300_°C": {"log10_per_s_in_100_Pa_of_N2": {"ωB97M-V": -17.4, "PBE0-D3(BJ)": -18.8, "r²SCAN-D4": -20.1, "ωB97M(2)": -20.9, "CCSD(T)": -19.4}, "in_ωB97M-V": {"at_high_pressure": {"log10_per_s": -17.4, "Arrhenius_energy_kJ_per_mol": 416, "log10_of_the_prefactor_per_s": 20.5}, "log10_of_the_share_of_10_Pa_of_this_reactant_that_this_step_alone_would_split_at_equilibrium": -11.5}}}], "these_channels_together": {"conditions": "10 Pa of the vapour in 100 Pa of N2. In ωB97M-V at 300 °C the fastest is Ir(acac)(CO)2 → Ir(acac)(CO) + CO, which has only a ceiling. It's for single molecules, with no oligomer counted.", "fastest_of_them_at_300_°C": "the same in every method", "log10_of_the_ceiling_on_the_forward_rate_per_s": {"100 °C": {"ωB97M-V": -19.8, "PBE0-D3(BJ)": -23.8, "r²SCAN-D4": -25.0, "ωB97M(2)": -22.4, "CCSD(T)": -21.3}, "200 °C": {"ωB97M-V": -11.7, "PBE0-D3(BJ)": -14.8, "r²SCAN-D4": -15.8, "ωB97M(2)": -13.7, "CCSD(T)": -12.9}, "300 °C": {"ωB97M-V": -6.4, "PBE0-D3(BJ)": -9.0, "r²SCAN-D4": -9.9, "ωB97M(2)": -8.1, "CCSD(T)": -7.4}, "400 °C": {"ωB97M-V": -2.7, "PBE0-D3(BJ)": -5.0, "r²SCAN-D4": -5.7, "ωB97M(2)": -4.2, "CCSD(T)": -3.6}}, "spread_across_methods_in_powers_of_ten": {"100 °C": 5.3, "200 °C": 4.2, "300 °C": 3.4, "400 °C": 2.9}, "°C_at_which_the_ceiling_on_the_forward_rate_reaches_0.01_per_s": {"ωB97M-V": 425, "PBE0-D3(BJ)": 500, "r²SCAN-D4": 520, "ωB97M(2)": 475, "CCSD(T)": 450}, "°C_at_which_Ir(acac)(CO)2 → Ir(acac)(CO) + CO_alone_would_split_1%_of_10_Pa_of_its_reactant_at_equilibrium": {"ωB97M-V": 585, "PBE0-D3(BJ)": 675, "r²SCAN-D4": 700, "ωB97M(2)": 640, "CCSD(T)": 615}}, "species": [{"species": "Ir(acac)(CO)2", "spin_in_ωB97M-V": "singlet", "spins_relaxed_in_DFT": ["singlet"], "in_PBE0-D3(BJ)": {"ligands": [{"ligand": "acac", "count": 1, "distances_Å": {"Ir–O": [2.024, 2.024]}, "summed_bond_order": 0.68, "intrinsic_charge_e": -0.47}, {"ligand": "CO", "count": 2, "distances_Å": {"Ir–C": [1.832]}, "summed_bond_order": 1.16, "intrinsic_charge_e": -0.04}], "centre's_charge_e": {"intrinsic": 0.55, "Bader": 0.84}, "dipole_moment_D": 4.69, "highest_filled_level_eV": -6.84, "orbital_gap_eV": 5.11, "zero_point_energy_kJ_per_mol": 345.7, "entropy_at_298_K_J_per_mol_K": 473, "atoms_Å": "Ir 0.000 0.000 0.000; C -0.693 -4.129 1.030; H -1.524 -4.294 0.341; H 0.203 -4.530 0.553; H -0.881 -4.662 1.959; C -0.519 -2.659 1.244; O -0.295 -1.994 0.183; C -0.606 -2.129 2.528; H -0.802 -2.813 3.341; C -0.460 -0.779 2.841; C -0.575 -0.325 4.260; H 0.351 0.174 4.553; H -1.374 0.414 4.337; H -0.775 -1.148 4.943; O -0.228 0.151 2.005; C 0.203 -0.151 -1.815; O 0.328 -0.253 -2.945; C 0.265 1.807 -0.151; O 0.429 2.934 -0.238"}}, {"species": "Ir(acac)(CO)", "spin_in_ωB97M-V": "singlet", "spins_relaxed_in_DFT": ["singlet", "triplet"], "in_PBE0-D3(BJ)": {"ligands": [{"ligand": "acac", "count": 1, "distances_Å": {"Ir–O": [1.931, 1.992]}, "summed_bond_order": 1.05, "intrinsic_charge_e": -0.36}, {"ligand": "CO", "count": 1, "distances_Å": {"Ir–C": [1.818]}, "summed_bond_order": 1.28, "intrinsic_charge_e": -0.11}], "centre's_charge_e": {"intrinsic": 0.48, "Bader": 0.73}, "atoms_Å": "Ir 0.000 0.000 0.000; C 1.575 -3.715 -1.395; H 1.439 -4.740 -1.059; H 2.633 -3.454 -1.347; H 1.270 -3.634 -2.440; C 0.788 -2.743 -0.578; O 0.920 -1.520 -0.900; C -0.029 -3.192 0.461; H -0.059 -4.257 0.641; C -0.813 -2.397 1.291; C -1.645 -3.027 2.363; H -1.376 -2.602 3.331; H -2.697 -2.794 2.188; H -1.516 -4.106 2.393; O -0.933 -1.122 1.265; C -0.755 1.495 0.706; O -1.223 2.450 1.141"}}, {"species": "CO", "spin_in_ωB97M-V": "singlet", "in_PBE0-D3(BJ)": {"bond_lengths_Å": {"C–O": [1.12]}, "atoms_Å": "C 0.000 0.000 0.000; O -1.112 0.001 -0.160"}}, {"species": "Ir(CO)2", "spin_in_ωB97M-V": "doublet", "spins_relaxed_in_DFT": ["doublet"], "in_PBE0-D3(BJ)": {"ligands": [{"ligand": "CO", "count": 2, "distances_Å": {"Ir–C": [1.907]}, "summed_bond_order": 0.9, "intrinsic_charge_e": -0.01}], "centre's_charge_e": {"intrinsic": 0.02, "Bader": 0.24}, "atoms_Å": "Ir 0.000 0.000 0.000; C 1.073 -1.575 -0.072; O 1.711 -2.512 -0.112; C -1.078 1.572 0.078; O -1.720 2.505 0.125"}}, {"species": "acac", "spin_in_ωB97M-V": "doublet", "in_PBE0-D3(BJ)": {"bond_lengths_Å": {"C–H": [1.08, 1.09], "C–C": [1.46, 1.5], "C–O": [1.22]}, "atoms_Å": "C 0.000 0.000 0.000; H -0.935 0.480 0.280; H 0.037 -1.022 0.381; H 0.848 0.515 0.453; C 0.118 0.008 -1.492; O -0.749 0.499 -2.202; C 1.276 -0.571 -2.166; H 1.235 -0.497 -3.248; C 2.431 -1.211 -1.556; C 3.485 -1.723 -2.500; H 3.055 -2.457 -3.186; H 4.295 -2.178 -1.937; H 3.875 -0.906 -3.112; O 2.542 -1.328 -0.346"}}], "relaxed_again_in_plane_waves": {"method": "From the same search, relaxed in rev-vdW-DF2 with the spin held, and with vibrations by finite differences. Its entropy is harmonic, at 1 bar, with softer modes raised to 50 cm⁻¹.", "species": [{"species": "Ir(acac)(CO)2", "in_rev-vdW-DF2": {"spin": "singlet", "entropy_at_298_K_J_per_mol_K": 498, "wavenumbers_cm⁻¹_(imaginary_as_negative)": "51 60 71 79 80 94 152 161 182 229 252 276 404 452 508 521 536 539 542 560 610 641 657 678 785 932 943 1005 1011 1019 1022 1186 1273 1350 1352 1386 1420 1421 1427 1442 1532 1542 1997 2062 2957 2957 3013 3014 3056 3057 3114", "unsettled_with_a_force_of_eV_per_Å": 0.157}}]}, "notes_on_the_results": {"doubts": ["Ir(CO)2 has a degenerate ground state, whose spin–orbit lowering (about 42 kJ/mol to first order) is treated only roughly, and may be off by half or more. Every method shares that error."]}, "run_times": ["search over shapes, conformers and spins, with the learned potential OrbMol-v2, 5 runs (2 to 19 atoms): 9 to 93 s each on 4 vCPUs (AMD EPYC, Intel Xeon).", "rev-vdW-DF2 relaxations and vibrations in plane waves, in our DFT code (19 atoms): 2,105 s on 8 vCPUs (AMD EPYC).", "single points in four functionals in plane waves, in our DFT code, in which at least one calculation stopped for want of memory, 3 runs (17 to 19 atoms): 84 to 162 s each on 8 vCPUs (AMD EPYC).", "single points in four functionals in plane waves, in our DFT code, 3 runs (17 to 19 atoms): 94 to 122 s each on 16 vCPUs (AMD EPYC).", "PBE0-D3(BJ) relaxations and vibrations, in our DFT code, 2 runs (17 to 19 atoms): 485 to 857 s each on 8 vCPUs (AMD EPYC).", "single points in four functionals, with PBE0's charges and bond orders, in our DFT code, 2 runs (17 to 19 atoms): 197 to 536 s each on 8 vCPUs (AMD EPYC).", "survey of the ways to fall apart, with the learned potential OrbMol-v2 (19 atoms): 60 s on 4 vCPUs (AMD EPYC).", "PBE0 single points without and with spin–orbit coupling, in our DFT code, 2 runs (17 to 19 atoms): 14 to 25 s each on 8 vCPUs (AMD EPYC).", "CCSD(T) in a triple-zeta basis, and MP2 in a quadruple-zeta one, in our DFT code (19 atoms): 33 s on one H200.", "CCSD(T) in a triple-zeta basis, and MP2 in a quadruple-zeta one, in our DFT code (17 atoms): 468 s on 32 vCPUs (AMD EPYC).", "PBE0-D3(BJ) relaxations and vibrations, in our DFT code, 3 runs (2 to 14 atoms): 9 to 1,959 s each on 4 vCPUs (AMD EPYC).", "single points in four functionals, with PBE0's charges and bond orders, in our DFT code, 3 runs (2 to 14 atoms): 7 to 374 s each on 4 vCPUs (AMD EPYC).", "PBE0 single points without and with spin–orbit coupling, in our DFT code, 3 runs (2 to 14 atoms): 4 to 105 s each on 4 vCPUs (AMD EPYC).", "CCSD(T) in a triple-zeta basis, and MP2 in a quadruple-zeta one, in our DFT code (2 atoms): 4 s on 4 vCPUs (AMD EPYC).", "single points in four functionals in plane waves, in our DFT code, 3 runs (2 to 14 atoms): 57 to 160 s each on 8 vCPUs (AMD EPYC).", "CCSD(T) in a triple-zeta basis, and MP2 in a quadruple-zeta one, in our DFT code (5 atoms): 222 s on 8 vCPUs (AMD EPYC).", "CCSD(T) in a triple-zeta basis, and MP2 in a quadruple-zeta one, in our DFT code (14 atoms): 371 s on 16 vCPUs (AMD EPYC)."]}